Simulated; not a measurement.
{"formula": "GdInO3", "space_group": "Pnma", "property": "altermagnetism and spin splitting", "method": {"name": "r²SCAN", "program": "dft", "known_error": "Its classing of a given order agreed with a second analysis for all 137 antiferromagnets in our tests, so it is as sure as the calculated order and structure."}, "notes": ["These values belong to the calculated collinear order, which may well not be the real one, and another order would have others.", "The remaining notes are on the crystal's structure and ground state.", "The gap in r²SCAN is typically 20 to 30% too narrow, by our tests.", "r²SCAN can choose the wrong magnetic order, or give one to a crystal that really has none."], "caution": "Some of these results are doubtful; see the notes after them.", "values": {"is_altermagnet": false, "largest_spin_moment_within_a_sphere_μB": 6.85, "best_other_order_less_best_altermagnet_meV_per_magnetic_atom": -0.3}, "structure": {"cell": {"a": 5.863, "b": 8.125, "c": 5.542}, "sites": [["Gd", "4c", 0.0637, 0.25, 0.4786], ["In", "4a", 0, 0, 0], ["O", "4c", 0.4379, 0.25, 0.6361], ["O", "8d", 0.1919, 0.5704, 0.6879]], "relaxed_in": "r²SCAN", "starting_structure": "a guess, made by putting other elements into a known structure and scaling its cell"}, "ground_state": {"method": "r²SCAN", "program": "dft", "energy_above_hull_meV_per_atom": 26, "magnetic_order": "antiferromagnetic", "kind_of_order_is_decided_in_this_method": false}, "notes_on_the_results": {"notes": ["In the calculated order, spins are opposed in all of the Gd–Gd pairs at 3.87 Å and in all at 4.14 Å. The real crystal's pattern can be another.", "It isn't an altermagnet, since an inversion takes one spin's atoms to the other's, which makes the two spins' bands the same at every k-point. Of the orders that were searched, the best altermagnet lies within 0.5 meV per Gd of it, which is too close to rank. That compares the best order of each sort on the structure and k-points of the search's rougher runs, and so leaves out what each gains by relaxing.", "The remaining notes are on the crystal's structure and ground state.", "The crystal lies 26 meV per atom above another structure of this formula, a measured one (COD 7237332) in space group P6_3cm.", "The magnetic order is undecided, since the lowest states are too close to rank with confidence."]}}